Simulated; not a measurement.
{"formula": "PbAlRuO6", "space_group": "P-31c", "property": "magnetic ground state among collinear orders", "method": {"name": "r²SCAN", "program": "dft", "known_error": "On insulators without a U in our tests, it told rightly whether a magnet has a net moment or is an antiferromagnet in 124 of 135, missed measured ordered moments by 0.4 μB on average, and gave an order to 9 of 22 that really have none. Its competing phases and elements may have used any of our builds. Put on one zero, their energies agreed within 0.13 meV per atom in nine of ten, but about one magnetic run in fifty ended in another state."}, "notes": ["The moments are spins alone, and a site's is that within a sphere whose radius is about 0.4 of its atom's shortest bond. That holds only a third to three quarters of a 4d or 5d ion's spin.", "The values with spin–orbit coupling rest on a further run, with no atom moved and the spins started along c. All the others leave it out.", "The magnetic orders were compared without spin–orbit coupling, which is strong on Ru, and can change which is lowest."], "caution": "Some of these results are doubtful; see the notes after them.", "values": {"magnetic_order": "antiferromagnetic", "kind_of_order_is_decided_in_this_method": true, "net_moment_μB_per_formula_unit": 0.0, "site_moments_μB": {"Ru": [1.44, -1.44], "O": [0.09, -0.09]}, "with_spin_orbit": {"sizes_of_spin_moments_μB": {"Ru": 1.44}}, "without_it_on_the_same_k_points": {"sizes_of_spin_moments_μB": {"Ru": 1.44}}, "list_of_orders": [{"order": "spins opposed in 2/3 of the Ru–Ru pairs at 5.02 Å, 2/3 at 5.42 Å and 1/3 at 7.39 Å", "energy_meV_per_magnetic_atom": -76}, {"order": "the ground state's order (spins opposed in 2/3 of the Ru–Ru pairs at 5.02 Å, 2/3 at 5.42 Å and none at 7.39 Å)", "energy_meV_per_magnetic_atom": -75}, {"order": "spins opposed in 2/3 of the Ru–Ru pairs at 5.02 Å, half at 5.42 Å and half at 7.39 Å", "energy_meV_per_magnetic_atom": -71}, {"order": "spins opposed in 2/3 of the Ru–Ru pairs at 5.02 Å, 1/3 at 5.42 Å and all at 7.39 Å", "energy_meV_per_magnetic_atom": -66}, {"order": "parallel spins", "energy_meV_per_magnetic_atom": 0}]}, "structure": {"cell": {"a": 5.019, "c": 9.168}, "sites": [["Pb", "2b", 0, 0, 0], ["Al", "2c", "1/3", "2/3", 0.25], ["Ru", "2d", "2/3", "1/3", 0.25], ["O", "12i", 0.0071, 0.365, 0.137]], "relaxed_in": "r²SCAN", "starting_structure": "a calculated one from the Alexandria database"}, "ground_state": {"method": "r²SCAN", "program": "dft", "energy_above_hull_meV_per_atom": 15}, "notes_on_the_results": {"notes": ["By their coarse meshes of k-points, the list's energies can be several meV off.", "Spins are opposed in 2/3 of the Ru–Ru pairs at 5.02 Å and in 2/3 at 5.42 Å. The spins form alternating (110) layers, 2.5 Å apart.", "This is the lowest state found from eight collinear starts. The list's distances and energies, per Ru, are from rougher runs with fewer k-points, on the structure relaxed from parallel spins. With the two compared states relaxed and with the full k-points, this state lies 77 meV per Ru below parallel spins. The order that is lowest in the list has no final run to set against this one, so the pattern of the opposed spins is in doubt. The list leaves out further states, from −35 up. In the list, the state at 0 is a metal.", "By our own fit to the orders' energies, the Ru–Ru pairs at 5.02 Å favour opposed spins, yet this order has 1/3 of them parallel. So a non-collinear order, which this search leaves out, may be lower.", "The ground state's band edges weren't searched for again with spin–orbit coupling, so its gap with that may be too wide.", "Without a U, the gap in r²SCAN of a compound with moments on an open d shell can be several times too narrow."]}}